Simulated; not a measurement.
{"formula": "MgS", "space_group": "Fm-3m", "property": "the elastic constants, and the bulk, shear and Young's moduli, in a hybrid", "method": {"name": "small strains in a hybrid, starting from the crystal as relaxed in HSEsol", "program": "dft", "run_in": "HSEsol", "as_run": ["The DFT code strained the relaxed crystal in HSEsol. Its stresses are corrected for a coarse k-mesh by runs of r²SCAN."], "in_general": "The crystal is strained slightly along each independent direction, in the hybrid that relaxed it and its own magnetic order. Each cell's atoms are relaxed on a coarse k-mesh, and r²SCAN's change of stress on a fine one corrects for that, except in a magnetic or correlated insulator, or where a strain nearly closes r²SCAN's gap. The moduli are Hill's means at 0 K. The DFT code relaxes the crystal and each strained cell's atoms, and gives the stresses. Our own scripts combine them and fit the constants."}, "notes": ["The DFT code strained the relaxed crystal in HSEsol. Its stresses are corrected for a coarse k-mesh by runs of r²SCAN."], "values": {"bulk_modulus_in_GPa": 82, "shear_modulus_in_GPa": 58, "Young's_modulus_in_GPa": 141}, "structure": {"cell": {"a": 5.166}, "sites": [["Mg", "4a", 0, 0, 0], ["S", "4b", 0.5, 0.5, 0.5]], "relaxed_in": "HSEsol", "starting_structure": "a measured one from the Crystallography Open Database"}, "notes_on_the_results": {"notes": ["Elastic constants in GPa (atoms relaxed under strains of about 1%): C₁₁ = 159, C₁₂ = 44.1, C₄₄ = 58.6.", "A polycrystal, by Hill's mean: bulk modulus 82.4 GPa, shear modulus 58.1 GPa, Young's modulus 141 GPa, Poisson's ratio 0.21.", "Held at the hybrid's lattice and not its own, and with its atoms relaxed, r²SCAN gives a bulk modulus of 87.0 GPa and a shear modulus of 61.1 GPa."]}, "run_times": {"this_calculation": ["r²SCAN relaxation in a fixed cell for the elastic constants, 3 runs (2 atoms, 8×8×8 k-mesh, 1 step): 1 to 2 s each on 4 vCPUs (AMD EPYC), summing to 5 s.", "HSEsol relaxation in a fixed cell for the elastic constants, 2 runs (2 atoms, 5×5×5 k-mesh, 1 step): 2 s each on 16 vCPUs (AMD EPYC).", "r²SCAN single point for the elastic constants, 4 runs (2 atoms): from 1 s (5×5×5 k-mesh) to 2 s (8×8×8 k-mesh) on 4 vCPUs (AMD EPYC), summing to 5 s.", "Together these used 1.7 vCPU-minutes."]}}